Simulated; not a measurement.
{"formula": "Ag6SnBi", "space_group": "P-6m2", "property": "relaxed structure and formation energy", "method": {"name": "r²SCAN", "program": "our DFT code", "known_error": "On alloys and other crystals with few anions or none in our tests, it missed measured formation enthalpies by 0.05 eV per atom and volumes by 1.5% on average. Its competing phases and elements may have used any of our builds. Put on one zero, their energies agreed within 0.13 meV per atom in nine of ten, but about one magnetic run in fifty ended in another state."}, "notes": ["A learned potential took the relaxation's first steps, and DFT finished it. No distortion of lower symmetry was looked for, except any that an order of spins or orbitals brings, so the crystal may be unstable against one.", "The values with spin–orbit coupling rest on a further run, with no atom moved. All the others leave it out. In our tests on six compounds, our DFT code and VASP differed by 0.01 eV per atom on average in the coupling's effect on the formation energy.", "The hull is built from a list of measured and predicted phases of these elements, in the same method. Most of those were relaxed by a learned potential and then loosely by DFT, which in a few left the potential's cell as it was.", "In our tests the cohesive energies of 22 transition metals missed by 0.4 eV per atom on average, and a compound carries its elements' errors in proportion.", "Without spin–orbit coupling, which lowers free atoms of Tl, Pb, Bi and Po, the cohesive energy is too high.", "The states at the Fermi level are averaged over about 0.1 eV.", "A label such as Ag1 counts that element's sites, in the structure's order.", "The formation energy is relative to fcc Ag, grey Sn and rhombohedral Bi.", "Our list of phases has no other structure of this formula, so none was compared.", "r²SCAN puts grey tin, the reference for Sn, about 0.1 eV per atom too far below white tin, the metal (against the real difference in Mehl et al., arXiv:2010.07168). So a metal's formation energy can be about 0.1 eV too high for each Sn atom, as our fit to measured intermetallics also finds, with a wide scatter. That changes its energy above the hull only where elemental Sn is a competing phase."], "values": {"formation_energy_eV_per_atom": 0.057, "energy_above_hull_meV_per_atom": 57, "cohesive_energy_eV_per_atom": 2.79, "band_gap_eV": 0.0, "states_at_fermi_level_per_eV_per_atom": 0.31, "unenhanced_sommerfeld_coefficient_mJ_per_K2_per_mol_of_atoms": 0.73, "density_g_per_cm3": 10.26, "volume_Å3_per_atom": 19.72, "magnetic_order": "none", "formation_energy_with_spin_orbit_eV_per_atom": 0.069, "band_gap_with_spin_orbit_eV": 0.0, "states_at_fermi_level_with_spin_orbit_per_eV_per_atom": 0.28, "dimensions_of_bonding": 3, "is_polar": false, "nearest_neighbours_Å": {"Ag–Ag": 2.88, "Ag–Sn": 3.02, "Ag–Bi": 3.06}, "neighbours": {"Ag1": "8 Ag (2 at 2.88, 4 at 2.95 and 2 at 3.26 Å), 2 Bi at 3.06 Å and 2 Sn at 3.07 Å [anticuboctahedron]", "Ag2": "8 Ag (4 at 2.95, 2 at 3.00 and 2 at 3.14 Å), 2 Sn at 3.02 Å and 2 Bi at 3.07 Å [anticuboctahedron]", "Sn": "12 Ag (6 at 3.02 and 6 at 3.07 Å) [anticuboctahedron]", "Bi": "12 Ag (6 at 3.06 and 6 at 3.07 Å) [anticuboctahedron]"}, "lowest_mixture_of_other_formulas": [{"formula": "Ag", "share_of_atoms": 0.75}, {"formula": "Bi", "share_of_atoms": 0.125}, {"formula": "Sn", "share_of_atoms": 0.125}], "energy_above_that_mixture_meV_per_atom": 57}, "structure": {"cell": {"a": 6.142, "c": 4.828}, "sites": [["Ag", "3j", 0.5101, 0.4899, 0], ["Ag", "3k", 0.8295, 0.1705, 0.5], ["Sn", "1a", 0, 0, 0], ["Bi", "1d", "1/3", "2/3", 0.5]], "relaxed_in": "r²SCAN", "before_relaxation": {"source": "a calculated one from the Alexandria database", "space_group": "P-6m2", "cell": {"a": 6.144, "c": 4.959}, "sites": [["Ag", "3j", 0.5079, 0.4921, 0], ["Ag", "3k", 0.8297, 0.1703, 0.5], ["Sn", "1a", 0, 0, 0], ["Bi", "1d", "1/3", "2/3", 0.5]]}}, "notes_on_the_results": {"notes": ["The relaxed crystal is itself among the listed phases, one from Alexandria.", "No lower state came from starting with parallel spins."]}, "run_times": {"relaxation_and_ground_state": ["The learned potential PET-MAD, first guess at the structure, which DFT may not use (8 atoms): 10 s on 4 vCPUs (Intel Xeon).", "Our DFT code, r²SCAN single point, 5 runs (8 atoms): from 14 s (80 k-points, spin-polarised) to 28 s (252 k-points, spin-polarised, light settings) on 4 vCPUs (Intel Xeon), summing to 1.8 min.", "Our DFT code, r²SCAN relaxation (8 atoms, 288 k-points, 5 steps): 48 s on 4 vCPUs (Intel Xeon).", "Our DFT code, r²SCAN relaxation (8 atoms, 640 k-points, 5 steps): 12 s on 16 vCPUs (AMD EPYC).", "Our DFT code, r²SCAN single point with band energies (8 atoms, 392 k-points, bands at 148 k-points): 49 s on 4 vCPUs (Intel Xeon).", "Our DFT code, r²SCAN single point with density of states (8 atoms, 150 k-points, 1,200-point k-mesh for the density of states): 43 s on 4 vCPUs (Intel Xeon).", "Our DFT code, r²SCAN+SOC single point with density of states (8 atoms, 150 k-points, 1,200-point k-mesh for the density of states): 19 s on 16 vCPUs (AMD EPYC).", "Together these used 26 vCPU-minutes."]}}